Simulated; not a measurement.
{"formula": "Ba8Pt3S", "space_group": "R-3m", "property": "plasma frequency and Fermi velocity", "method": {"name": "r²SCAN+rVV10", "program": "The DFT code and BoltzTraP2 26.3.1", "known_error": "In our tests on 28 metals, its plasma frequencies missed the measured ones by 13% in the median and were mostly too high, most of all in the magnets Fe and FeSn, at 1.7 and 2.6 times the measured."}, "notes": ["BoltzTraP2 interpolated the bands from 344 irreducible k-points. The sums over the Fermi surface are at 300 K, without spin–orbit coupling. The plasma frequency is Drude's, unscreened. All electrons are taken to have one mean free path λ, which isn't calculated. Correlations that make electrons heavier are left out.", "These are the figures of the magnetic order that is given, and can change much with that order."], "structure": {"cell": {"a": 9.116, "c": 22.409}, "sites": [["Ba", "6c", 0, 0, 0.2431], ["Ba", "18h", 0.1648, 0.8352, 0.0915], ["Pt", "9d", 0.5, 0, 0.5], ["S", "3b", 0, 0, 0.5]], "relaxed_in": "r²SCAN+rVV10", "starting_structure": "a calculated one from the Alexandria database"}, "values": {"plasma_frequency_eV": 1.93, "rms_fermi_velocity_1e5_m_per_s": 3.26, "resistivity_times_mean_free_path_1e-16_ohm_m2": 44.6, "lowest_plasma_frequency_eV": 1.93, "highest_plasma_frequency_eV": 1.94, "resistivity_times_mean_free_path_along_best_axis_1e-16_ohm_m2": 43.2, "resistivity_times_mean_free_path_along_worst_axis_1e-16_ohm_m2": 45.4, "spin_polarisation_of_current_percent": -5}, "ground_state": {"method": "r²SCAN+rVV10", "program": "dft", "energy_above_hull_meV_per_atom": null, "magnetic_order": "ferrimagnetic", "kind_of_order_is_decided_in_this_method": false}, "notes_on_the_results": {"notes": ["The plasma frequency is 1.93 eV in the ab plane and 1.94 along c, with a root mean square of 1.93.", "The resistivity times λ is 45.4 × 10⁻¹⁶ Ω m² in the ab plane and 43.2 along c, with a harmonic mean of 44.6.", "The mean plasma frequency is 1.33 eV for the majority spin and 1.40 eV for the minority spin, which add in squares. In these sums the two spins have 0.34 and 0.26 states per eV and atom, with root-mean-square velocities of 2.98 and 3.59 × 10⁵ m/s. With one relaxation time, the current's spin polarisation is 5%, in favour of the minority spin.", "The remaining notes are on the crystal's structure and ground state.", "The magnetic order is undecided, since the lowest states are too close to rank with confidence. The spin density's absolute value adds up to 1.73 μB per formula unit, and the moments within atomic spheres, without their signs, to 0.12. Before it's relaxed, this state lies 3.3 meV per atom below the one without spin, and 3.3 on a finer k-mesh. DFT often gives a metal weak moments that the real one lacks, so this one's may not be real.", "The energy above the hull has no value, since the competing phases weren't searched for spins that no one atom holds, which could lower them too. The crystal's state without spin lies at least 46 meV per atom above the hull, by our list of measured and predicted phases in the same method, and perhaps much more."]}, "run_times": {"this_property": ["r²SCAN+rVV10 single point with band energies, 2 runs (12 atoms, 6×6×6 k-mesh, spin-polarised): 2.5 min (bands at 49 k-points) and 3.4 min (bands at 19 k-points) on 4 vCPUs (Intel Xeon).", "r²SCAN+rVV10 single point with band energies, 5 runs (12 atoms, 6×6×6 k-mesh, spin-polarised): from 1.9 min to 4.3 min (both of those: bands at 320 k-points) on 16 vCPUs (Intel Xeon), summing to 12 min.", "BoltzTraP2, band interpolation and Boltzmann transport, 4 runs (12 atoms, 12 bands): from 3 s (116 irreducible k-points) to 11 s (344 irreducible k-points) on 4 vCPUs (AMD EPYC), summing to 24 s.", "Together these used 3.7 vCPU-hours."]}}